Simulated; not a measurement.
{"formula": "Tl4TiSe4", "space_group": "P2_1/c", "property": "orbital make-up of the electronic states", "method": {"name": "r²SCAN+rVV10, with Löwdin's projections of the states", "program": "our DFT code", "known_error": "In our tests on 61 crystals, our DFT code and VASP agreed within 0.05 eV on a centre and 1 point on a share nine times in ten, but another choice of orbitals often changes a share by 10 to 60% of itself, and typically moves a centre by 0.1 eV, or by 0.3 for an early metal's d and 0.7 for a metal's p."}, "notes": ["Our DFT code projects the states on free atoms' orbitals, made orthogonal by Löwdin's method, and our own script averages over energy, so counts and shares are approximate.", "A shell's centre is the mean energy of the middle 80% of its filled states, over all its element's atoms, and its marks are the means around their 10% and 90% points. Its count includes its share of the bonds, so a formally empty shell has one too.", "Energies are from the valence-band top, and states are counted down to −17 eV. A shell may have gaps between its marks, so its centre is a mean and needn't be a level. Weight in a distant band can pull a mark far out, and the centre too.", "The shares of the highest filled and the lowest empty state are means over any states that are degenerate with them. Those within 0.3 eV can differ, since a flatter band nearby can outweigh that state.", "The rest of the states lies in shells that aren't named, such as most elements' outer s, or in no orbital, as between the atoms. Most metals' empty p shells aren't projected on, so their neighbours' counts and shares take in part of that weight.", "These states are calculated without spin–orbit coupling, which would split Se 4p and Tl 6p.", "The remaining notes are on the crystal's structure and ground state.", "The gap in r²SCAN+rVV10 is typically 20 to 30% too narrow, by our tests.", "With spin–orbit coupling a gap in r²SCAN+rVV10 is usually too narrow, so it needn't be nearer the real one than the gap without."], "caution": "The crystal's structure or ground state is in some doubt; see the notes after the results.", "structure": {"cell": {"a": 8.515, "b": 8.39, "c": 15.696, "beta": 103.61}, "sites": [["Tl", "4e", 0.0332, -0.0032, 0.1252], ["Tl", "4e", 0.194, 0.6072, 0.13], ["Tl", "4e", 0.3913, 0.2058, 0.861], ["Tl", "4e", 0.4012, 0.1759, 0.1112], ["Ti", "4e", 0.2066, 0.6114, 0.8776], ["Se", "4e", 0.0511, 0.1761, 0.7159], ["Se", "4e", 0.1751, 0.1172, 0.4638], ["Se", "4e", 0.296, 0.6612, 0.4662], ["Se", "4e", 0.3969, 0.5524, 0.7924]], "relaxed_in": "r²SCAN+rVV10", "starting_structure": "a calculated one from the Materials Project"}, "values": {"filled_shells": {"Tl 6s": {"electrons_per_atom": 1.8, "centre_eV": -4.07, "lower_mark_eV": -5.7, "upper_mark_eV": -0.5}, "Tl 6p": {"electrons_per_atom": 1.0, "centre_eV": null, "lower_mark_eV": null, "upper_mark_eV": -0.7}, "Ti 3d": {"electrons_per_atom": 2.7, "centre_eV": -1.51, "lower_mark_eV": null, "upper_mark_eV": -0.4}, "Se 4p": {"electrons_per_atom": 4.5, "centre_eV": -1.55, "lower_mark_eV": -3.9, "upper_mark_eV": -0.4}}, "shares_within_0.3_eV_of_the_valence_band_top_percent": {"Se 4p": 61, "Tl 6s": 21, "Ti 3d": 10, "Tl 6p": 5, "the rest": 2}, "shares_within_0.3_eV_of_the_conduction_band_bottom_percent": {"Ti 3d": 61, "Tl 6p": 23, "Se 4p": 11, "Tl 6s": 1, "the rest": 5}, "shares_of_the_highest_filled_state_percent": {"Se 4p": 55, "Tl 6s": 24, "Ti 3d": 15, "Tl 6p": 4, "the rest": 2}, "shares_of_the_lowest_empty_state_percent": {"Ti 3d": 63, "Tl 6p": 25, "Se 4p": 8, "the rest": 4}}, "ground_state": {"method": "r²SCAN+rVV10", "program": "our DFT code", "energy_above_hull_meV_per_atom": 0, "magnetic_order": "none"}, "notes_on_the_results": {"notes": ["Part of Tl 6p lies far down, among the s bands, which pull its lower mark down to −11.9 eV, and can pull its centre too, which comes out at −3.50 eV, so neither is given as a value.", "Part of Ti 3d lies far down, among the s bands, which pull its lower mark down to −5.5 eV, so that isn't given as a value.", "The remaining notes are on the crystal's structure and ground state.", "The ground state's band edges weren't searched for again with spin–orbit coupling, so its gap with that may be too wide."]}, "run_times": {"this_property": ["Our DFT code, r²SCAN+rVV10 single point with density of states (36 atoms, 3×3×3 k-mesh, 196-point k-mesh for the density of states): 7.7 min on 16 vCPUs (Intel Xeon)."]}}